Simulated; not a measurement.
{"formula": "SrCrAmO4", "space_group": "I4mm", "property": "magnetic ground state among collinear orders", "method": {"name": "r²SCAN+U (U = 1 eV on Cr)", "program": "dft", "known_error": "On oxides and halides with a U in our tests, it told rightly whether a magnet has a net moment or is an antiferromagnet in 158 of 184, missed measured ordered moments by 0.3 μB on average, and gave an order to 10 of 11 that really have none."}, "notes": ["The moments are spins alone, and a site's is that within a sphere whose radius is about 0.4 of its atom's shortest bond.", "A label such as O2 counts that element's sites, in the structure's order.", "The values with spin–orbit coupling rest on a further run, with no atom moved and the spins started along c. All the others leave it out.", "Nearly all the compounds of Am from which the hull is built are copies of like elements' compounds, so a missing competing phase is likelier than usual.", "A partly filled 5f shell has several states in r²SCAN, and a calculation can end in one that is up to 0.1 eV per atom above the lowest, with another gap and another ranking of the magnetic orders. In our tests against measurement, r²SCAN bound trivalent americium too weakly, by about 0.8 eV for each Am atom, and tetravalent by 0.4. So it can make americium divalent where it really isn't.", "The moments on americium are the spins alone, without the orbital moment. In trivalent americium, the usual kind, the orbital moment cancels the spin, so americium may really have no moment.", "The fillings of the 5f orbitals in these states weren't compared, so some of the difference between them may not be a coupling of the spins.", "r²SCAN puts the filled 5f levels of americium too high and the empty ones too low, so the real gap may be much wider than r²SCAN's, as it was by 1.5 to 2 eV in our tests of three dioxides.", "With spin–orbit coupling a gap in r²SCAN+U is usually too narrow, so it needn't be nearer the real one than the gap without."], "caution": "Some of these results are doubtful; see the notes after them.", "structure": {"cell": {"a": 3.84, "c": 12.257}, "sites": [["Sr", "2a", 0, 0, 0], ["Cr", "2a", 0, 0, 0.3594], ["Am", "2a", 0, 0, 0.7163], ["O", "2a", 0, 0, 0.1955], ["O", "2a", 0, 0, 0.5297], ["O", "4b", 0, 0.5, 0.3515]], "relaxed_in": "r²SCAN+U (U = 1 eV on Cr)", "starting_structure": "a guess, made by putting other elements into another crystal's structure, with its cell estimated from like compounds, by learned potentials and a fit to DFT's volumes"}, "values": {"magnetic_order": "antiferromagnetic", "kind_of_order_is_decided_in_this_method": true, "net_moment_μB_per_formula_unit": 0.0, "site_moments_μB": {"Cr": [2.29, -2.29], "Am": [5.38, -5.38], "O2": [0.04, -0.04]}, "with_spin_orbit": {"sizes_of_spin_moments_μB": {"Cr": 2.29, "Am": 5.19}}, "without_it_on_the_same_k_points": {"sizes_of_spin_moments_μB": {"Cr": 2.29, "Am": 5.38}}, "list_of_orders_from_another_structure_or_filling": [{"order": "the ground state's order (spins opposed in half of the Am–Cr pairs at 3.25 Å, all of the Cr–Cr pairs at 3.85 Å, half of the Am–Cr pairs at 4.35 Å and all of the Am–Am pairs at 5.44 Å)", "energy_meV_per_magnetic_atom": -85}, {"order": "spins opposed in half of the Am–Cr pairs at 3.25 Å, 3/4 of the Cr–Cr pairs at 3.85 Å, none of the Am–Cr pairs at 4.35 Å and half of the Am–Am pairs at 5.44 Å", "energy_meV_per_magnetic_atom": -77}, {"order": "spins opposed in half of the Am–Cr pairs at 3.25 Å, 3/4 of the Cr–Cr pairs at 3.85 Å, all of the Am–Cr pairs at 4.35 Å and half of the Am–Am pairs at 5.44 Å", "energy_meV_per_magnetic_atom": -73}, {"order": "parallel spins", "energy_meV_per_magnetic_atom": 0}, {"order": "Am opposed to Cr (spins opposed in all of the Am–Cr pairs at 3.25 Å, none of the Cr–Cr pairs at 3.85 Å, all of the Am–Cr pairs at 4.35 Å and none of the Am–Am pairs at 5.44 Å)", "energy_meV_per_magnetic_atom": 8.2}]}, "ground_state": {"method": "r²SCAN+U", "program": "dft", "energy_above_hull_meV_per_atom": 0}, "notes_on_the_results": {"notes": ["By their coarse meshes of k-points, the list's energies can be several meV off.", "The runs in the list of orders had another structure, spin state or filling of the orbitals than the ground state, so their energies don't measure the coupling of its spins.", "Spins are opposed in half of the Am–Cr pairs at 3.23 Å and in half of the Am–Am pairs at 3.84 Å. The pairs that O bridges at over 140° are Cr–O–Cr at 3.84 Å (174°), all opposed; Am–O–Cr at 4.37 Å (180°), half opposed; and Am–O–Am at 5.43 Å (169°), all opposed.", "This is the lowest state found from 16 collinear starts. The list's distances and energies, per Cr or Am atom, are from rougher runs with fewer k-points, on the structure to which parallel spins first relaxed. With the two compared states relaxed and with the full k-points, this state lies 49 meV per Cr or Am atom below parallel spins. The list leaves out further states, from −66 up. In the list, the states at 0 and +8.2 are metals.", "Parallel spins gain 41 meV per Cr or Am atom on leaving the crystal's symmetry, under which the electrons share a degenerate level's orbitals equally. That comes from filling some of those orbitals rather than others, together with the distortion, and mostly from the filling if the atoms hardly move. The comparison of the orders allows for it.", "In its magnetic order, a distortion strains the crystal by up to 0.3% and shifts atoms by up to 0.03 Å, which is averaged out in the structure that is given. Before that averaging, Am has 9 O at 2.29 to 2.75 Å.", "The electrons with a U may settle in several states, and this is the lowest that a search found in this cell."]}}